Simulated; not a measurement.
{"series": "NO in amorphous films", "what_changes": "the film", "about": "These values are gathered from the members' own records, and the series may have further members that aren't given here. A pair of members is compared in the methods that have both. The methods disagree on it if two put it in opposite orders, each by more than any stated margin, and it's otherwise too close to tell if one is within that margin. Signs are counted likewise. A percentage is null where the mean size is within the margin. Agreement between methods doesn't show that they're right.", "quantities": [{"quantity": "the energy of solution at the lowest site, above the free gas, in eV", "methods_and_checks": ["Plane-wave PAW DFT in VASP 6.6.1, at Γ, as medians over up to five periodic amorphous cells of about 100 to 150 atoms, each with one whole, neutral molecule or atom of the gas. The cells were quenched by a learned potential, or built by bond switching with an assumed chemistry, and then relaxed by DFT. A learned potential proposed the sites and paths, with N₂ standing in for O₂ and NO, and r²SCAN+rVV10 converged those that decide. The other methods are single points at its structures, and r²SCAN alone lacks long-range dispersion. There is no zero-point or thermal term. Only the whole gas is followed. One that reacts with a film may be held more tightly, or pass through in another form, which these values leave out. r²SCAN+rVV10's medians, with zero-point energy, were compared with measurements by marks that were set beforehand. For He, Ne, H₂, O₂, Ar and N₂ in plain, melt-quenched amorphous SiO₂ they're 0.07 eV from silica glass's heats of solution on average, and five bind too strongly. That passes the mark of 0.1 eV, but is 64% of their mean size, so it shows little more than that they're small. SiO₂ of ordinary density that was built by bond switching does the same. No other member was checked."], "members": [{"member": "amorphous As₂Se₃", "note": "In 5 of 5 cells, r²SCAN+rVV10 gives -0.31, -0.35, -0.36, -0.34 and -0.32.", "r²SCAN+rVV10": -0.34, "rev-vdW-DF2": -0.37, "PBE0-D3(BJ)": -0.19, "r²SCAN": -0.1}, {"member": "amorphous SiBCN with 8% H", "note": "In 5 of 5 cells, r²SCAN+rVV10 gives -0.51, -0.50, -0.44, -0.48 and -0.43. Doubts: the gas sometimes reacted with the film in DFT; the film settled round the gas; a relaxation is unfinished; another electronic state may be lower.", "PBE0-D3(BJ)": -0.32, "r²SCAN": -0.19}, {"member": "amorphous SiOCN with 11% H", "note": "In 5 of 5 cells, r²SCAN+rVV10 gives -0.35, -0.38, -0.38, -0.36 and -0.38.", "r²SCAN": -0.15}, {"member": "amorphous SiO₂", "note": "In 5 of 5 cells, r²SCAN+rVV10 gives -0.35, -0.34, -0.37, -0.31 and -0.36.", "r²SCAN": -0.12}, {"member": "amorphous SiO₂ of low density", "note": "In 5 of 5 cells, r²SCAN+rVV10 gives -0.34, -0.29, -0.28, -0.32 and -0.31.", "r²SCAN": -0.13}, {"member": "amorphous SiO₂ of ordinary density, built by bond switching", "note": "In 5 of 5 cells, r²SCAN+rVV10 gives -0.36, -0.32, -0.36, -0.38 and -0.35.", "r²SCAN": -0.12}, {"member": "amorphous SiO₂ with one OH group to six Si", "note": "In 5 of 5 cells, r²SCAN+rVV10 gives -0.34, -0.38, -0.36, -0.36 and -0.36.", "r²SCAN": -0.14}, {"member": "amorphous Si₄O₅N₂", "note": "In 5 of 5 cells, r²SCAN+rVV10 gives -0.38, -0.28, -0.38, -0.34 and -0.23. Doubts: a relaxation is unfinished.", "r²SCAN+rVV10": -0.34, "rev-vdW-DF2": -0.24, "PBE0-D3(BJ)": -0.21, "r²SCAN": -0.04}, {"member": "amorphous TiSi₂O₆", "note": "In 5 of 5 cells, r²SCAN+rVV10 gives -0.38, -0.45, -0.50, -0.39 and -0.56. Doubts: the film settled round the gas.", "r²SCAN+rVV10": -0.45, "r²SCAN": -0.22}, {"member": "amorphous silicon oxycarbide with 9% C and no H", "note": "In 5 of 5 cells, r²SCAN+rVV10 gives -0.38, -0.35, -0.35, -0.38 and -0.38.", "r²SCAN": -0.14}, {"member": "borophosphosilicate glass with three B and two P to 14 Si", "note": "In 5 of 5 cells, r²SCAN+rVV10 gives -0.34, -0.36, -0.42, -0.36 and -0.37.", "r²SCAN": -0.14}, {"member": "densified amorphous SiO₂", "note": "In 5 of 5 cells, r²SCAN+rVV10 gives 0.02, -0.37, -0.19, -0.31 and -0.19.", "r²SCAN+rVV10": -0.19, "rev-vdW-DF2": -0.09, "PBE0-D3(BJ)": -0.02, "r²SCAN": 0.1}, {"member": "fluorosilicate glass (SiOF) with 7% F", "note": "In 5 of 5 cells, r²SCAN+rVV10 gives -0.27, -0.33, -0.34, -0.31 and -0.34.", "rev-vdW-DF2": -0.28, "r²SCAN": -0.12}, {"member": "hydrogenated amorphous carbon (a-C:H) with 36% H", "note": "In 5 of 5 cells, r²SCAN+rVV10 gives -0.34, -0.47, -0.38, -0.13 and -0.42.", "rev-vdW-DF2": -0.37, "r²SCAN": -0.13}, {"member": "hydrogenated amorphous silicon carbide (SiC:H) with 42% H", "note": "In 5 of 5 cells, r²SCAN+rVV10 gives -0.27, -0.03, -0.31, -0.37 and -0.23.", "rev-vdW-DF2": -0.23, "PBE0-D3(BJ)": -0.1, "r²SCAN": 0.02}, {"member": "hydrogenated amorphous silicon carbonitride (SiCN:H) with 21% H", "note": "In 5 of 5 cells, r²SCAN+rVV10 gives -0.16, -0.40, -0.39, -0.55 and -0.37. Doubts: the gas sometimes reacted with the film in DFT; the gas is partly an ion; another electronic state may be lower.", "PBE0-D3(BJ)": -0.21}, {"member": "hydrogenated amorphous silicon carbonitride (SiCN:H) with 39% H", "note": "In 5 of 5 cells, r²SCAN+rVV10 gives -0.30, -0.36, -0.28, -0.30 and -0.41.", "r²SCAN": -0.12}, {"member": "hydrogenated amorphous silicon nitride (SiN:H) with 20% H", "note": "In 5 of 5 cells, r²SCAN+rVV10 gives -0.17, -0.07, 0.08, -0.46 and -0.44. Doubts: a relaxation failed.", "r²SCAN+rVV10": -0.17, "rev-vdW-DF2": -0.09, "r²SCAN": 0.13}, {"member": "hydrogenated amorphous silicon, with 10% H", "note": "In 5 of 5 cells, r²SCAN+rVV10 gives -0.21, -0.24, -0.44, -0.13 and -0.29. Doubts: the gas often reacted with the film in DFT; the gas is partly an ion.", "r²SCAN+rVV10": -0.24, "PBE0-D3(BJ)": -0.13, "r²SCAN": 0.03}, {"member": "organosilicate glass (SiCOH) with CH₂ as a quarter of its bridges", "note": "In 5 of 5 cells, r²SCAN+rVV10 gives -0.35, -0.32, -0.28, -0.32 and -0.36. Doubts: a relaxation failed.", "r²SCAN+rVV10": -0.32, "PBE0-D3(BJ)": -0.28, "r²SCAN": -0.12}, {"member": "organosilicate glass (SiCOH) with one methyl group to each Si", "note": "In 5 of 5 cells, r²SCAN+rVV10 gives -0.29, -0.24, -0.30, -0.27 and -0.28.", "r²SCAN+rVV10": -0.28, "rev-vdW-DF2": -0.23, "PBE0-D3(BJ)": -0.21}, {"member": "organosilicate glass (SiCOH) with one methyl group to three Si", "note": "In 5 of 5 cells, r²SCAN+rVV10 gives -0.29, -0.29, -0.30, -0.31 and -0.29. Doubts: a relaxation failed.", "PBE0-D3(BJ)": -0.24}, {"member": "organosilicate glass (SiCOH) with two methyl groups to three Si", "note": "In 5 of 5 cells, r²SCAN+rVV10 gives -0.26, -0.34, -0.31, -0.28 and -0.33. Doubts: a relaxation is unfinished.", "PBE0-D3(BJ)": -0.23, "r²SCAN": -0.09}, {"member": "phosphosilicate glass with one P to eight Si", "note": "In 5 of 5 cells, r²SCAN+rVV10 gives -0.35, -0.34, -0.40, -0.36 and -0.33.", "PBE0-D3(BJ)": -0.23, "r²SCAN": -0.1}, {"member": "porous organosilicate glass (SiCOH) with two methyl groups to three Si", "note": "In 5 of 5 cells, r²SCAN+rVV10 gives -0.26, -0.26, -0.23, -0.23 and -0.25.", "rev-vdW-DF2": -0.24, "PBE0-D3(BJ)": -0.2, "r²SCAN": -0.09}]}, {"quantity": "the barrier to permeation, which is the highest energy on the lowest endless path minus the free gas's, in eV", "methods_and_checks": ["Plane-wave PAW DFT in VASP 6.6.1, at Γ, as medians over up to five periodic amorphous cells of about 100 to 150 atoms, each with one whole, neutral molecule or atom of the gas. The cells were quenched by a learned potential, or built by bond switching with an assumed chemistry, and then relaxed by DFT. A learned potential proposed the sites and paths, with N₂ standing in for O₂ and NO, and r²SCAN+rVV10 converged those that decide. The other methods are single points at its structures, and r²SCAN alone lacks long-range dispersion. There is no zero-point or thermal term. Only the whole gas is followed. One that reacts with a film may be held more tightly, or pass through in another form, which these values leave out. r²SCAN+rVV10's medians, with zero-point energy, were compared with measurements by marks that were set beforehand. Plain, melt-quenched amorphous SiO₂ passes, against silica glass. For He, Ne, H₂, O₂, Ar and N₂ the barriers to diffusion are off by 0.11 eV (14%) on average, and the permeabilities, at 200 to 1,000 °C, by a factor of 5. With Kr too, the permeabilities' activation energies are off by 0.16 eV (19%). Ar's barriers are too high, and O₂'s and N₂'s too low. SiO₂ of ordinary density that was built by bond switching is too open: its permeabilities are about 30 times too high, and their activation energies just miss their mark of 25%. A looser set of four barriers to diffusion, whose real films may differ from these cells, is off by 44%, and misses its mark of 35%. He's in amorphous ZrSiO₄ is within 1%, and water's is too low by under 10% in SiO₂ and by about a quarter in porous SiCOH, but H₂'s in hydrogenated carbon is six times too high. Against membranes that probably have pores or defects, with no mark, the activation energies of He and H₂ in SiC:H are six to eight times too high, and in the most methylated SiCOH, He's is about 20% too high and CO₂'s a third of the measured one. So a deposited film may pass a gas far more easily than these cells do. No other member was checked."], "members": [{"member": "amorphous As₂Se₃", "note": "In 5 of 5 cells, r²SCAN+rVV10 gives 0.57, 0.51, 0.44, 0.35 and 0.39. Doubts: a lower path may have been missed; a relaxation failed; the gas is partly an ion; a cell's highest top wasn't reached.", "PBE0-D3(BJ)": 0.61}, {"member": "amorphous SiBCN with 8% H", "note": "In 4 of 5 cells, r²SCAN+rVV10 gives 0.68, 0.10, 1.37 and 0.73. Doubts: the gas sometimes reacted with the film in DFT; the cells with no path may be the higher ones; the film settled round the gas; a relaxation failed; a cell's value is only a lower bound; a relaxation is unfinished; another electronic state may be lower.", "rev-vdW-DF2": 0.79}, {"member": "amorphous SiOCN with 11% H", "note": "In 5 of 5 cells, r²SCAN+rVV10 gives 0.02, 0.38, 0.74, -0.02 and 1.57. Doubts: a lower path may have been missed.", "r²SCAN": 0.66}, {"member": "amorphous SiO₂", "note": "In 5 of 5 cells, r²SCAN+rVV10 gives 0.50, 0.64, 0.60, -0.10 and 0.46.", "rev-vdW-DF2": 0.67, "r²SCAN": 0.78}, {"member": "amorphous SiO₂ of low density", "note": "In 5 of 5 cells, r²SCAN+rVV10 gives -0.18, -0.20, -0.14, 0.27 and -0.20. Doubts: a relaxation failed.", "rev-vdW-DF2": -0.14, "PBE0-D3(BJ)": -0.15, "r²SCAN": -0.03}, {"member": "amorphous SiO₂ of ordinary density, built by bond switching", "note": "In 5 of 5 cells, r²SCAN+rVV10 gives 0.04, 0.68, 0.37, 0.27 and 0.64. Doubts: a cell's value may be too low.", "r²SCAN+rVV10": 0.37}, {"member": "amorphous SiO₂ with one OH group to six Si", "note": "In 5 of 5 cells, r²SCAN+rVV10 gives 0.99, 0.06, 0.76, 0.18 and 0.47. Doubts: a relaxation failed."}, {"member": "amorphous Si₄O₅N₂", "note": "Doubts: a relaxation is unfinished.", "rev-vdW-DF2": 1.31, "PBE0-D3(BJ)": 1.47, "r²SCAN": 1.54}, {"member": "amorphous TiSi₂O₆", "note": "In 5 of 5 cells, r²SCAN+rVV10 gives 0.68, 0.53, 0.77, 0.67 and 0.59. Doubts: the film settled round the gas.", "r²SCAN+rVV10": 0.67, "r²SCAN": 0.95}, {"member": "amorphous silicon oxycarbide with 9% C and no H", "note": "In 5 of 5 cells, r²SCAN+rVV10 gives 2.05, -0.21, 0.08, 0.42 and 0.27. Doubts: a relaxation failed; a cell's value is only a lower bound.", "PBE0-D3(BJ)": 0.37}, {"member": "borophosphosilicate glass with three B and two P to 14 Si", "note": "In 5 of 5 cells, r²SCAN+rVV10 gives 0.48, 0.93, 0.68, 0.39 and 0.25."}, {"member": "densified amorphous SiO₂", "note": "In 5 of 5 cells, r²SCAN+rVV10 gives 1.96, 0.90, 1.48, 1.32 and 1.54. Doubts: a lower path may have been missed.", "r²SCAN+rVV10": 1.48, "rev-vdW-DF2": 1.64, "PBE0-D3(BJ)": 1.72, "r²SCAN": 1.79}, {"member": "fluorosilicate glass (SiOF) with 7% F", "note": "In 5 of 5 cells, r²SCAN+rVV10 gives 0.38, 0.30, 0.59, 0.12 and -0.01. Doubts: a lower path may have been missed.", "rev-vdW-DF2": 0.42}, {"member": "hydrogenated amorphous carbon (a-C:H) with 36% H", "note": "Doubts: a lower path may have been missed; a cell's value is only a lower bound; in DFT the gas reacts on its path.", "PBE0-D3(BJ)": 1.38, "r²SCAN": 1.5}, {"member": "hydrogenated amorphous silicon carbide (SiC:H) with 42% H", "note": "Doubts: the gas sometimes reacted with the film in DFT; the gas is partly an ion; a cell's value is only a lower bound; a lower path may have been missed; a relaxation failed.", "PBE0-D3(BJ)": 1.4, "r²SCAN": 1.54}, {"member": "hydrogenated amorphous silicon carbonitride (SiCN:H) with 21% H", "note": "In 3 of 5 cells, r²SCAN+rVV10 gives 1.82, 0.89 and 0.29. Doubts: the gas sometimes reacted with the film in DFT; the cells with no path may be the higher ones; in DFT the gas reacts on its path.", "r²SCAN": 1.18}, {"member": "hydrogenated amorphous silicon carbonitride (SiCN:H) with 39% H", "note": "Doubts: a cell's value is only a lower bound.", "r²SCAN+rVV10": 0.16, "r²SCAN": 0.4}, {"member": "hydrogenated amorphous silicon nitride (SiN:H) with 20% H", "note": "Doubts: the gas sometimes reacted with the film in DFT; the gas is partly an ion; in DFT the gas reacts on its path; spin has passed to the film; a relaxation failed.", "r²SCAN+rVV10": 1.83, "rev-vdW-DF2": 1.79, "PBE0-D3(BJ)": 1.98, "r²SCAN": 2.15}, {"member": "hydrogenated amorphous silicon, with 10% H", "note": "In 1 of 5 cells, r²SCAN+rVV10 gives 1.20. Doubts: the gas often reacted with the film in DFT; the cells with no path may be the higher ones; in DFT the gas reacts on its path.", "PBE0-D3(BJ)": 1.28, "r²SCAN": 1.45}, {"member": "organosilicate glass (SiCOH) with CH₂ as a quarter of its bridges", "note": "In 5 of 5 cells, r²SCAN+rVV10 gives 0.56, 0.31, 0.04, 0.21 and 0.76. Doubts: a relaxation failed."}, {"member": "organosilicate glass (SiCOH) with one methyl group to each Si", "note": "In 5 of 5 cells, r²SCAN+rVV10 gives 0.08, 0.27, 0.04, -0.02 and 0.11. Doubts: a lower path may have been missed; a cell's highest top wasn't reached; a relaxation failed; a cell's value may be too low.", "rev-vdW-DF2": 0.13, "PBE0-D3(BJ)": 0.19}, {"member": "organosilicate glass (SiCOH) with one methyl group to three Si", "note": "In 5 of 5 cells, r²SCAN+rVV10 gives 0.17, -0.04, 0.38, 0.25 and 0.33. Doubts: a lower path may have been missed; a cell's value is only a lower bound; a relaxation failed.", "PBE0-D3(BJ)": 0.41}, {"member": "organosilicate glass (SiCOH) with two methyl groups to three Si", "note": "In 5 of 5 cells, r²SCAN+rVV10 gives 0.33, -0.03, 0.05, -0.10 and 0.08. Doubts: a cell's value may be too low; a relaxation failed; a relaxation is unfinished.", "rev-vdW-DF2": 0.16, "PBE0-D3(BJ)": 0.12, "r²SCAN": 0.24}, {"member": "phosphosilicate glass with one P to eight Si", "note": "In 5 of 5 cells, r²SCAN+rVV10 gives 0.76, 0.54, 0.65, 0.51 and 0.48.", "r²SCAN": 0.79}, {"member": "porous organosilicate glass (SiCOH) with two methyl groups to three Si", "note": "In 5 of 5 cells, r²SCAN+rVV10 gives -0.13, -0.12, -0.15, -0.12 and -0.19. Doubts: a lower path may have been missed.", "r²SCAN+rVV10": -0.13, "rev-vdW-DF2": -0.14, "PBE0-D3(BJ)": -0.13, "r²SCAN": -0.04}]}, {"quantity": "the barrier to diffusion, which is the highest energy on the lowest endless path minus the lowest site's, in eV", "methods_and_checks": ["Plane-wave PAW DFT in VASP 6.6.1, at Γ, as medians over up to five periodic amorphous cells of about 100 to 150 atoms, each with one whole, neutral molecule or atom of the gas. The cells were quenched by a learned potential, or built by bond switching with an assumed chemistry, and then relaxed by DFT. A learned potential proposed the sites and paths, with N₂ standing in for O₂ and NO, and r²SCAN+rVV10 converged those that decide. The other methods are single points at its structures, and r²SCAN alone lacks long-range dispersion. There is no zero-point or thermal term. Only the whole gas is followed. One that reacts with a film may be held more tightly, or pass through in another form, which these values leave out. r²SCAN+rVV10's medians, with zero-point energy, were compared with measurements by marks that were set beforehand. Plain, melt-quenched amorphous SiO₂ passes, against silica glass. For He, Ne, H₂, O₂, Ar and N₂ the barriers to diffusion are off by 0.11 eV (14%) on average, and the permeabilities, at 200 to 1,000 °C, by a factor of 5. With Kr too, the permeabilities' activation energies are off by 0.16 eV (19%). Ar's barriers are too high, and O₂'s and N₂'s too low. SiO₂ of ordinary density that was built by bond switching is too open: its permeabilities are about 30 times too high, and their activation energies just miss their mark of 25%. A looser set of four barriers to diffusion, whose real films may differ from these cells, is off by 44%, and misses its mark of 35%. He's in amorphous ZrSiO₄ is within 1%, and water's is too low by under 10% in SiO₂ and by about a quarter in porous SiCOH, but H₂'s in hydrogenated carbon is six times too high. Against membranes that probably have pores or defects, with no mark, the activation energies of He and H₂ in SiC:H are six to eight times too high, and in the most methylated SiCOH, He's is about 20% too high and CO₂'s a third of the measured one. So a deposited film may pass a gas far more easily than these cells do. No other member was checked."], "members": [{"member": "amorphous As₂Se₃", "note": "In 5 of 5 cells, r²SCAN+rVV10 gives 0.88, 0.86, 0.80, 0.69 and 0.72. Doubts: a lower path may have been missed; a relaxation failed; the gas is partly an ion; a cell's highest top wasn't reached.", "PBE0-D3(BJ)": 0.77, "r²SCAN": 0.79}, {"member": "amorphous SiBCN with 8% H", "note": "Doubts: the gas sometimes reacted with the film in DFT; the cells with no path may be the higher ones; the film settled round the gas; a relaxation failed; a cell's value is only a lower bound; a relaxation is unfinished; another electronic state may be lower.", "r²SCAN": 1.18}, {"member": "amorphous SiOCN with 11% H", "note": "Doubts: a lower path may have been missed.", "r²SCAN": 0.81}, {"member": "amorphous SiO₂", "note": "In 5 of 5 cells, r²SCAN+rVV10 gives 0.86, 0.98, 0.97, 0.20 and 0.82.", "rev-vdW-DF2": 0.94, "PBE0-D3(BJ)": 0.94}, {"member": "amorphous SiO₂ of low density", "note": "In 5 of 5 cells, r²SCAN+rVV10 gives 0.16, 0.09, 0.14, 0.58 and 0.11. Doubts: a relaxation failed.", "r²SCAN+rVV10": 0.14, "rev-vdW-DF2": 0.15, "PBE0-D3(BJ)": 0.12, "r²SCAN": 0.1}, {"member": "amorphous SiO₂ of ordinary density, built by bond switching", "note": "Doubts: a cell's value may be too low.", "rev-vdW-DF2": 0.79}, {"member": "amorphous SiO₂ with one OH group to six Si", "note": "Doubts: a relaxation failed."}, {"member": "amorphous Si₄O₅N₂", "note": "In 5 of 5 cells, r²SCAN+rVV10 gives 1.62, 1.92, 1.30, 2.38 and 0.96. Doubts: a relaxation is unfinished.", "r²SCAN+rVV10": 1.62, "rev-vdW-DF2": 1.62, "PBE0-D3(BJ)": 1.74, "r²SCAN": 1.66}, {"member": "amorphous TiSi₂O₆", "note": "Doubts: the film settled round the gas.", "r²SCAN+rVV10": 1.06, "PBE0-D3(BJ)": 1.19}, {"member": "amorphous silicon oxycarbide with 9% C and no H", "note": "In 5 of 5 cells, r²SCAN+rVV10 gives 2.43, 0.14, 0.43, 0.80 and 0.65. Doubts: a relaxation failed; a cell's value is only a lower bound.", "rev-vdW-DF2": 0.79, "PBE0-D3(BJ)": 0.67}, {"member": "borophosphosilicate glass with three B and two P to 14 Si", "r²SCAN": 0.84}, {"member": "densified amorphous SiO₂", "note": "Doubts: a lower path may have been missed.", "r²SCAN+rVV10": 1.68, "rev-vdW-DF2": 1.71, "PBE0-D3(BJ)": 1.74, "r²SCAN": 1.7}, {"member": "fluorosilicate glass (SiOF) with 7% F", "note": "In 5 of 5 cells, r²SCAN+rVV10 gives 0.65, 0.63, 0.93, 0.43 and 0.33. Doubts: a lower path may have been missed.", "PBE0-D3(BJ)": 0.71, "r²SCAN": 0.67}, {"member": "hydrogenated amorphous carbon (a-C:H) with 36% H", "note": "In 5 of 5 cells, r²SCAN+rVV10 gives 1.72, 1.20, 1.87, 1.34 and 1.32. Doubts: a lower path may have been missed; a cell's value is only a lower bound; in DFT the gas reacts on its path.", "r²SCAN+rVV10": 1.34, "rev-vdW-DF2": 1.38, "PBE0-D3(BJ)": 1.37, "r²SCAN": 1.34}, {"member": "hydrogenated amorphous silicon carbide (SiC:H) with 42% H", "note": "In 5 of 5 cells, r²SCAN+rVV10 gives 1.53, 1.58, 0.85, 1.70 and 0.98. Doubts: the gas sometimes reacted with the film in DFT; the gas is partly an ion; a cell's value is only a lower bound; a lower path may have been missed; a relaxation failed.", "r²SCAN+rVV10": 1.53, "rev-vdW-DF2": 1.47, "PBE0-D3(BJ)": 1.51, "r²SCAN": 1.51}, {"member": "hydrogenated amorphous silicon carbonitride (SiCN:H) with 21% H", "note": "Doubts: the gas sometimes reacted with the film in DFT; the cells with no path may be the higher ones; in DFT the gas reacts on its path.", "rev-vdW-DF2": 1.3, "PBE0-D3(BJ)": 1.32, "r²SCAN": 1.3}, {"member": "hydrogenated amorphous silicon carbonitride (SiCN:H) with 39% H", "note": "In 5 of 5 cells, r²SCAN+rVV10 gives 0.24, 0.62, 0.42, 0.46 and 1.42. Doubts: a cell's value is only a lower bound.", "rev-vdW-DF2": 0.55, "PBE0-D3(BJ)": 0.45}, {"member": "hydrogenated amorphous silicon nitride (SiN:H) with 20% H", "note": "In 5 of 5 cells, r²SCAN+rVV10 gives 1.46, 3.91, 1.75, 3.03 and 0.96. Doubts: the gas sometimes reacted with the film in DFT; the gas is partly an ion; in DFT the gas reacts on its path; spin has passed to the film; a relaxation failed.", "r²SCAN+rVV10": 1.75, "rev-vdW-DF2": 1.65, "PBE0-D3(BJ)": 1.69, "r²SCAN": 1.76}, {"member": "hydrogenated amorphous silicon, with 10% H", "note": "In 1 of 5 cells, r²SCAN+rVV10 gives 1.33. Doubts: the gas often reacted with the film in DFT; the cells with no path may be the higher ones; in DFT the gas reacts on its path.", "r²SCAN+rVV10": 1.33, "PBE0-D3(BJ)": 1.3, "r²SCAN": 1.34}, {"member": "organosilicate glass (SiCOH) with CH₂ as a quarter of its bridges", "note": "Doubts: a relaxation failed.", "rev-vdW-DF2": 0.75}, {"member": "organosilicate glass (SiCOH) with one methyl group to each Si", "note": "In 5 of 5 cells, r²SCAN+rVV10 gives 0.36, 0.51, 0.35, 0.25 and 0.39. Doubts: a lower path may have been missed; a cell's highest top wasn't reached; a relaxation failed; a cell's value may be too low.", "r²SCAN": 0.37}, {"member": "organosilicate glass (SiCOH) with one methyl group to three Si", "note": "In 5 of 5 cells, r²SCAN+rVV10 gives 0.45, 0.25, 0.68, 0.56 and 0.62. Doubts: a lower path may have been missed; a cell's value is only a lower bound; a relaxation failed."}, {"member": "organosilicate glass (SiCOH) with two methyl groups to three Si", "note": "In 5 of 5 cells, r²SCAN+rVV10 gives 0.59, 0.30, 0.36, 0.18 and 0.41. Doubts: a cell's value may be too low; a relaxation failed; a relaxation is unfinished.", "rev-vdW-DF2": 0.43, "r²SCAN": 0.34}, {"member": "phosphosilicate glass with one P to eight Si"}, {"member": "porous organosilicate glass (SiCOH) with two methyl groups to three Si", "note": "In 5 of 5 cells, r²SCAN+rVV10 gives 0.14, 0.14, 0.09, 0.12 and 0.06. Doubts: a lower path may have been missed.", "r²SCAN+rVV10": 0.12, "rev-vdW-DF2": 0.1, "PBE0-D3(BJ)": 0.07, "r²SCAN": 0.06}]}]}